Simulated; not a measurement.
{"formula": "BaCa4Te5", "space_group": "C2/m", "property": "Seebeck coefficient against doping and temperature", "of": {"carriers": "holes"}, "method": {"name": "Boltzmann equation at a constant relaxation time, on HSE06's bands with spin–orbit coupling, as our own script fitted them to its levels and r²SCAN's", "program": "The DFT code and BoltzTraP2 26.3.1", "known_error": "In our only tests with gaps over 1 eV in r²SCAN, on three oxides and TiCoSb, whose gaps reach 2.2 eV, it fell short of all 14 measured coefficients, typically by a third."}, "notes": ["BoltzTraP2 interpolated the bands from 443 k-points that symmetry leaves distinct, and misses further points near the edges by about 1 meV.", "Each mass is that of one parabolic band with as many holes and the same conductivity or Seebeck coefficient.", "The values without an axis are for grains of all orientations side by side. In so low a symmetry the axes are the conductivity's principal ones, which are found anew at each doping and temperature.", "While one sign of carrier conducts, the coefficient depends on how the relaxation time changes with energy, and not on its length. The second set of values has scattering in proportion to the density of states, which in doped crystals missed measurements by more, nearly always falling short, and sometimes had the wrong sign.", "The highest power factor is sought among the dopings of 10¹⁷ to 10²¹ per cm³ that give the coefficient the carriers' own sign, and leave the Fermi level within 0.5 eV of the gap.", "Doping only moves the Fermi level in the static crystal's bands, which is crude at 10²¹ per cm³. Phonon drag and polarons are left out, and whether the crystal can be so doped or so heated isn't calculated.", "The remaining notes are on the crystal's structure and ground state.", "The gap in r²SCAN+rVV10 is typically 20 to 30% too narrow, by our tests.", "With spin–orbit coupling a gap in r²SCAN+rVV10 is usually too narrow, so it needn't be nearer the real one than the gap without."], "caution": "Some of these results are doubtful; see the notes after them.", "structure": {"cell": {"a": 15.209, "b": 4.579, "c": 11.258, "beta": 119.51}, "sites": [["Ba", "2a", 0, 0, 0], ["Ca", "4i", 0.2017, 0, 0.7928], ["Ca", "4i", 0.4038, 0, 0.6006], ["Te", "2c", 0, 0, 0.5], ["Te", "4i", 0.2057, 0, 0.3143], ["Te", "4i", 0.3903, 0, 0.1091]], "relaxed_in": "r²SCAN+rVV10", "starting_structure": "a calculated one from the Alexandria database"}, "values": {"net_doping_per_cm3": [1e+18, 1e+19, 1e+20, 1e+21], "seebeck_coefficient_microvolt_per_K": {"300 K": [450, 257, 94, 22], "600 K": [541, 345, 162, 44], "900 K": [596, 399, 209, 65]}, "seebeck_coefficient_with_scattering_by_density_of_states_microvolt_per_K": {"300 K": [382, 199, 58, 2], "600 K": [482, 287, 111, 8], "900 K": [535, 338, 151, 16]}, "seebeck_coefficient_by_axis_microvolt_per_K": {"best conducting": {"300 K": [444, 253, 92, 26], "600 K": [539, 343, 161, 50], "900 K": [594, 397, 210, 75]}, "second": {"300 K": [450, 257, 94, 26], "600 K": [542, 345, 162, 51], "900 K": [596, 398, 206, 70]}, "third": {"300 K": [455, 260, 94, 14], "600 K": [544, 347, 163, 30], "900 K": [599, 402, 212, 47]}}, "conductivity_over_relaxation_time_1e18_per_ohm_m_s": {"300 K": [0.056, 0.56, 5.4, 37], "600 K": [0.053, 0.53, 5.0, 35], "900 K": [0.049, 0.48, 4.6, 33]}, "conductivity_over_relaxation_time_by_axis_1e18_per_ohm_m_s": {"best conducting": {"300 K": [0.059, 0.58, 5.5, 37], "600 K": [0.054, 0.54, 5.1, 36], "900 K": [0.049, 0.49, 4.7, 35]}, "second": {"300 K": [0.056, 0.56, 5.4, 37], "600 K": [0.053, 0.53, 5.0, 36], "900 K": [0.049, 0.49, 4.6, 35]}, "third": {"300 K": [0.053, 0.54, 5.3, 36], "600 K": [0.052, 0.51, 4.9, 34], "900 K": [0.048, 0.48, 4.6, 31]}}, "undoped_seebeck_coefficient_microvolt_per_K": {"900 K": -257}, "undoped_seebeck_coefficient_with_scattering_by_density_of_states_microvolt_per_K": {"900 K": -79}, "undoped_seebeck_coefficient_by_axis_microvolt_per_K": {"best conducting": {"900 K": -295}, "second": {"900 K": -265}, "third": {"900 K": -208}}, "undoped_conductivity_over_relaxation_time_1e18_per_ohm_m_s": {"900 K": 4.4e-05}, "undoped_conductivity_over_relaxation_time_by_axis_1e18_per_ohm_m_s": {"best conducting": {"900 K": 4.5e-05}, "second": {"900 K": 4.5e-05}, "third": {"900 K": 4.3e-05}}, "undoped_carriers_of_each_sign_per_cm3": {"900 K": 370000000000000.0}, "fermi_level_below_the_valence_band_top_eV": {"300 K": [-0.06, 0.0, 0.11, 0.41], "600 K": [-0.19, -0.07, 0.08, 0.4], "900 K": [-0.34, -0.16, 0.04, 0.39]}, "conductivity_mass_in_electron_masses": {"300 K": [0.5, 0.5, 0.53, 0.76], "600 K": [0.53, 0.54, 0.56, 0.8], "900 K": [0.58, 0.58, 0.61, 0.84]}, "seebeck_mass_in_electron_masses": {"300 K": [0.71, 0.72, 0.72, 0.74], "600 K": [0.73, 0.73, 0.73, 0.74], "900 K": [0.74, 0.74, 0.75, 0.74]}, "highest_power_factor_over_relaxation_time_1e10_W_per_m_K2_s": {"300 K": 5.1, "600 K": 13, "900 K": 22}, "doping_at_that_power_factor_per_cm3": {"300 K": 5e+19, "600 K": 1e+20, "900 K": 2e+20}, "seebeck_coefficient_at_that_power_factor_microvolt_per_K": {"300 K": 138, "600 K": 138, "900 K": 148}, "gap_of_these_bands_eV": 1.93}, "ground_state": {"method": "r²SCAN+rVV10", "program": "dft", "energy_above_hull_meV_per_atom": 26, "magnetic_order": "none"}, "notes_on_the_results": {"notes": ["The bands are r²SCAN's, corrected by a fit to HSE06's own levels at 37 k-points. Near the edges the fit misses a point that is left out of it by about 2 meV, on average.", "The bands have a gap of 1.93 eV, against a gap of 1.60 eV in r²SCAN with spin–orbit coupling.", "Within 0.3 eV of their top, the valence bands have maxima at Γ (one valley, shared by 2 bands).", "The undoped values hang on the gap, and the coefficient above all on the assumption that electrons and holes have the same relaxation time. At 900 K they hold only for a perfect crystal, since a real one's defects can outnumber so few carriers. At 900 K the coefficient can be tens of μV/K off, since the sums count no state over 18 kT from the Fermi level. At 300 and 600 K the gap is too wide for the sums to give them."]}, "run_times": {"this_property": ["r²SCAN single point, 2 runs (10 atoms): 12 s (30 k-points) and 18 s (108 k-points) on 4 vCPUs (AMD EPYC).", "r²SCAN single point with band energies (10 atoms, 30 k-points, bands at 64 k-points): 11 s on 16 vCPUs (AMD EPYC).", "r²SCAN single point with band energies, 3 runs (10 atoms, 30 k-points): from 13 s (bands at 20 k-points) to 20 s (bands at 36 k-points) on 4 vCPUs (AMD EPYC), summing to 48 s.", "r²SCAN+SOC single point with band energies, 7 runs (10 atoms, 30 k-points): from 17 s (bands at 7 k-points) to 78 s (bands at 88 k-points) on 16 vCPUs (Intel Xeon), summing to 6.3 min.", "Gaussian-process model of a hybrid's correction to the bands, 3 runs: 1 s each on 4 vCPUs (Intel Xeon), summing to 3 s.", "HSE06+SOC single point with band energies, 2 runs (10 atoms, 16 k-points, light settings): 2.5 min (bands at 12 k-points) and 3.4 min (bands at 18 k-points) on 16 vCPUs (Intel Xeon).", "BoltzTraP2, band interpolation and Boltzmann transport (10 atoms, 8 bands, 443 irreducible k-points): 3 s on 4 vCPUs (Intel Xeon).", "BoltzTraP2, band interpolation and search for valleys (10 atoms, 8 bands, 443 irreducible k-points): 2 s on 4 vCPUs (Intel Xeon).", "Together these used 3.4 vCPU-hours."]}}